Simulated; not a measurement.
{"formula": "BaTiF6", "space_group": "Fm-3m", "property": "effective masses", "method": {"name": "r²SCAN without spin–orbit coupling or phonons, as the bare bands' conductivity masses, averaged over each edge's carriers at 300 K", "program": "The DFT code and BoltzTraP2 26.3.1"}, "notes": ["The distance to the next band is the least at one k-point, among the states within 0.1 eV of the edge.", "The remaining notes are on the crystal's structure and ground state.", "The gap of a halide in r²SCAN is typically 25 to 35% too narrow, by our tests."], "caution": "Some of these results are doubtful; see the notes after them.", "structure": {"cell": {"a": 8.936}, "sites": [["Ba", "4a", 0, 0, 0], ["Ti", "4b", 0.5, 0.5, 0.5], ["F", "24e", 0.2905, 0, 0]], "relaxed_in": "r²SCAN", "starting_structure": "a calculated one from the Alexandria database"}, "values": {"electron_mass_mₑ": 9.3, "electron_density_of_states_mass_mₑ": 26, "effective_density_of_conduction_states_at_300_K_per_cm3": 3.3e+21, "conduction_bottom_at": "X", "distance_to_the_next_conduction_band_eV": 0.0, "hole_mass_mₑ": 14, "hole_density_of_states_mass_mₑ": 37, "effective_density_of_valence_states_at_300_K_per_cm3": 5.7e+21, "valence_top_at": "Γ", "distance_to_the_next_valence_band_eV": 0.0}, "ground_state": {"method": "r²SCAN", "program": "dft", "energy_above_hull_meV_per_atom": 71, "magnetic_order": "none"}, "notes_on_the_results": {"notes": ["The conduction band comes within 0.02 eV of its bottom at Γ too.", "Three bands meet at the valence top, to within 5 meV.", "The remaining notes are on the crystal's structure and ground state.", "The crystal lies 71 meV per atom above another structure of this formula, one from the Materials Project in space group R-3m."], "on_the_method": {"known_error": "We have no test on bands as narrow as its electrons' and holes', whose masses depend strongly on the functional, and whose real carriers often hop as small polarons."}}, "run_times": {"this_property": ["r²SCAN single point with band energies, 4 runs (8 atoms, 4×4×4 k-mesh): from 5 s (bands at 2 k-points) to 9 s (bands at 103 k-points) on 4 vCPUs (AMD EPYC), summing to 27 s.", "r²SCAN single point with band energies, 2 runs (8 atoms, 4×4×4 k-mesh, bands at 320 k-points): 8 to 9 s each on 16 vCPUs (AMD EPYC).", "BoltzTraP2, band interpolation and Boltzmann transport (8 atoms, 9 bands, 129 irreducible k-points): 9 s on 4 vCPUs (AMD EPYC).", "Together these used 6.9 vCPU-minutes."]}}